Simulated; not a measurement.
{"formula": "Tl3Mg2PaTe6", "space_group": "C2/m", "property": "Bader charges", "method": {"name": "r²SCAN+rVV10, with Bader's analysis of the density", "program": "our DFT code", "known_error": "In our tests on over 100 crystals, our DFT code's and VASP's mean charges of an element differed by 0.01 e in the median, and by about 0.3 e at most, in perchlorates, where our DFT code's match a calculation with all the electrons."}, "notes": ["A Bader charge is not an oxidation state: in a salt it's usually smaller, and in an alloy it also counts how the atoms share the space.", "Our own script averages the atoms' charges, and gives any maximum of the density on a bond between two like atoms of a non-metal or metalloid to those atoms.", "The values leave out spin–orbit coupling.", "The remaining notes are on the crystal's structure and ground state.", "Few compounds of Pa have been made, so a missing competing phase is likelier than usual.", "Without spin–orbit coupling, a narrow gap in r²SCAN+rVV10 of a compound of Sb, Te, Hg or Tl can be too wide as well as too narrow.", "With spin–orbit coupling a gap in r²SCAN+rVV10 is usually too narrow, so it needn't be nearer the real one than the gap without."], "structure": {"cell": {"a": 7.432, "b": 12.876, "c": 8.484, "beta": 106.94}, "sites": [["Tl", "2a", 0, 0, 0], ["Tl", "4g", 0, 0.335, 0], ["Mg", "4h", 0, 0.1671, 0.5], ["Pa", "2d", 0, 0.5, 0.5], ["Te", "4i", 0.2357, 0, 0.7096], ["Te", "8j", 0.2367, 0.3332, 0.7088]], "relaxed_in": "r²SCAN+rVV10", "starting_structure": "a calculated one from the Alexandria database"}, "values": {"mean_charges_e": {"Tl": 0.48, "Mg": 1.64, "Pa": 1.91, "Te": -1.1}, "mean_basin_volumes_Å3": {"Tl": 31.7, "Mg": 7.0, "Pa": 22.1, "Te": 42.9}}, "ground_state": {"method": "r²SCAN+rVV10", "program": "our DFT code", "energy_above_hull_meV_per_atom": 0, "magnetic_order": "none"}, "run_times": {"this_property": ["Our DFT code, r²SCAN+rVV10 single point with Bader charges (12 atoms, 100 k-points): 25 s on 16 vCPUs (Intel Xeon)."]}}